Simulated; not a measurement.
{"formula": "Ac2NiSnO6", "space_group": "P2_1/c", "property": "magnetic ground state among collinear orders", "method": {"name": "r²SCAN+U (U = 2.4 eV on Ni)", "program": "dft", "known_error": "On oxides and halides with a U in our tests, it told rightly whether a magnet has a net moment or is an antiferromagnet in 158 of 184, missed measured ordered moments by 0.3 μB on average, and gave an order to 10 of 11 that really have none."}, "notes": ["The moments are spins alone, and a site's is that within a sphere whose radius is about 0.4 of its atom's shortest bond.", "The values with spin–orbit coupling rest on a further run, with no atom moved and the spins started along c. All the others leave it out.", "In our tests on oxides of divalent Mn or Ni, the gap in r²SCAN with a U was mostly too narrow, by up to 1.8 eV."], "caution": "Some of these results are doubtful; see the notes after them.", "structure": {"cell": {"a": 5.771, "b": 5.753, "c": 9.963, "beta": 125.31}, "sites": [["Ni", "2a", 0, 0, 0], ["Ac", "4e", 0.2434, 0.0255, 0.7494], ["Sn", "2d", 0.5, 0, 0.5], ["O", "4e", 0.1855, 0.2202, 0.4615], ["O", "4e", 0.2417, 0.7229, 0.461], ["O", "4e", 0.3237, 0.0131, 0.252]], "relaxed_in": "r²SCAN+U (U = 2.4 eV on Ni)", "starting_structure": "a calculated one from the Alexandria database"}, "values": {"magnetic_order": "antiferromagnetic", "kind_of_order_is_decided_in_this_method": true, "net_moment_μB_per_formula_unit": 0.0, "site_moments_μB": {"Ni": [1.71, -1.71]}, "with_spin_orbit": {"sizes_of_spin_moments_μB": {"Ni": 1.7}}, "without_it_on_the_same_k_points": {"sizes_of_spin_moments_μB": {"Ni": 1.71}}, "list_of_orders": [{"order": "the ground state's order (spins opposed in 2/3 of the Ni–Ni pairs at 5.76 Å)", "energy_meV_per_magnetic_atom": -8.9}, {"order": "spins opposed in half of the Ni–Ni pairs at 5.76 Å", "energy_meV_per_magnetic_atom": -6.8}, {"order": "spins opposed in 1/3 of the Ni–Ni pairs at 5.76 Å", "energy_meV_per_magnetic_atom": -4.0}, {"order": "parallel spins", "energy_meV_per_magnetic_atom": 0}]}, "ground_state": {"method": "r²SCAN+U", "program": "dft", "energy_above_hull_meV_per_atom": 0}, "notes_on_the_results": {"notes": ["By their coarse meshes of k-points, the list's energies can be several meV off.", "Spins are opposed in 2/3 of the Ni–Ni pairs at 5.76 Å and in none at 8.13 Å. The spins form alternating (1 1 −1) layers, 4.1 Å apart.", "This is the lowest state found from nine collinear starts. The list's distances and energies, per Ni, are from rougher runs with fewer k-points, on the structure relaxed from parallel spins. With the full k-points, and relaxed only where that promised a gain, this state lies 8.9 meV per Ni below parallel spins. Relaxing this order promised next to no gain, so its structure is the one to which the parallel start relaxed. The list leaves out the state without moments, which lies at +2352."]}}